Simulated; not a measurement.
{"material": "amorphous Ge₁₇As₇Se₇₆", "family": "infrared chalcogenide glasses", "design": {"base": "Se", "second": "As", "second_percent": 7, "third": "Ge", "third_percent": 17, "fourth": null, "fourth_percent": 0}, "nominal_atomic_percent": {"As": 7.0, "Ge": 17.0, "Se": 76.0}, "method": "One cell of this glass, which learned potentials quenched from the melt and DFT then relaxed. One cell's values scatter about the glass's. The melts were cooled under a load, which was chosen to bring six trial glasses near their measured densities. So fast a quench leaves more disorder than a real glass has, and the composition may really crystallise or unmix. VASP then calculated the cells in r²SCAN+rVV10 at one k-point, without spin. A cell counts as relaxed if no force is over 0.15 eV/Å. A learned potential proposes how the ions follow a strain or a field, and directions in which it slides are pinned. That can leave one cell's modulus a fifth too high. The moduli are Voigt's averages, an upper bound. Neighbours are counted within 0.4 Å of the sum of their covalent radii but not across four-membered rings, and their means are over the atoms. The mean bond length averages each kind of bond's median. The formation energy is from the elements' crystals and molecules, whose runs had their own cutoff and k-meshes, with no correction. The electrons' responses are plain r²SCAN's. The spectrum is of independent electrons on a finer mesh, with the empty bands raised by HSE06's shift. Tauc's line is fitted where α is 100,000 to 400,000 per cm. The index is at 1550 nm, from that spectrum alone. The index leaves out the defects' absorption, below the Tauc gap or under 0.25 eV in r²SCAN. A nearly gapless cell's index can be a fifth from the others'.", "check_against_measurements": {"summary": "Against measurements on chalcogenide films and glasses, this method's mean error, and its root-mean-square error in a change, were: density 3% low and 4% (32 cases, and 1 with no value); Young's modulus 14% low and 20% (32 cases); index 7% high and 11% (18 cases); dielectric constant κ 4% high and 24% (8 cases, and 2 with no value); Tauc gap 22% low and 29% (27 cases). Over amorphous materials of all sorts, they were 1% high and 2% for 50 bond lengths, and 1% high and 13% for 53 coordination numbers. Between like materials the Tauc gap did no better than predicting no change. There were too few cases to judge dielectric constant κ. No formation energy or thermal conductivity was compared.", "properties": {"density": {"bar": "met", "least_change_taken_as_resolved": "10%"}, "Young's modulus": {"bar": "missed, with an error in a change of 20%, against a bar of 13% and 44% for predicting no change", "least_change_taken_as_resolved": "22%"}, "refractive index": {"bar": "missed, with an error in a change of 11%, against a bar of 3.5% and 22% for predicting no change", "least_change_taken_as_resolved": "13%"}, "mean bond length": {"bar": "missed, with an error in a change of 2.7% among films, against a bar of 2% and 22% for predicting no change", "least_change_taken_as_resolved": "4%"}, "mean coordination number": {"bar": "missed, with an error in a change of 13% (15% among films), against a bar of 10% and 69% for predicting no change", "least_change_taken_as_resolved": "17%"}}, "failed": {"Tauc gap, between like materials": "an error in a change of 29%, against a bar of 9% and 24% for predicting no change"}}, "atoms_in_the_cell": {"As": 6, "Ge": 17, "Se": 75}, "density_g_per_cm3": 4.199, "youngs_modulus_gpa": 12.125, "mean_coordination": 2.408, "mean_bond_length_angstrom": 2.38, "formation_energy_ev_per_atom": -0.103, "bulk_modulus_gpa": 8.74, "shear_modulus_gpa": 4.778, "failures": [], "structure_from_the_learned_potential": {"cubic_cell_side_angstrom": 14.509, "positions_angstrom": {"As": [[12.812, 12.253, 0.603], [12.16, 5.11, 5.481], [7.619, 13.852, 5.471], [1.034, 9.408, 13.011], [10.694, 0.959, 7.077], [9.524, 3.644, 14.366]], "Ge": [[5.931, 8.049, 10.951], [3.175, 6.929, 9.11], [0.016, 6.579, 7.661], [2.486, 0.69, 3.801], [4.988, 1.695, 6.23], [1.427, 12.516, 12.447], [5.569, 2.048, 12.279], [5.499, 1.934, 9.213], [2.83, 3.832, 1.878], [0.771, 12.275, 4.747], [7.585, 10.093, 0.486], [6.422, 3.019, 1.142], [9.987, 11.788, 12.894], [12.73, 3.5, 8.37], [7.882, 9.574, 3.473], [9.417, 8.766, 6.43], [6.453, 11.518, 11.781]], "Se": [[1.38, 12.2, 7.067], [8.191, 13.103, 12.024], [2.647, 9.016, 8.135], [3.992, 8.158, 4.42], [10.167, 1.873, 4.918], [1.696, 11.262, 14.43], [4.846, 6.269, 5.446], [8.022, 11.613, 2.249], [8.475, 0.137, 7.598], [0.722, 10.766, 11.032], [8.508, 3.767, 2.033], [0.231, 14.471, 4.073], [5.527, 6.747, 9.009], [1.355, 3.35, 13.01], [14.259, 2.204, 9.729], [1.454, 8.63, 1.846], [10.765, 6.313, 12.221], [0.776, 1.052, 8.006], [12.764, 5.783, 9.053], [10.32, 5.924, 14.494], [14.121, 7.033, 1.859], [2.441, 1.527, 1.56], [5.03, 4.112, 2.742], [8.148, 10.766, 6.72], [7.169, 6.875, 12.579], [5.597, 10.694, 13.828], [7.193, 6.093, 5.001], [14.368, 14.282, 12.782], [14.203, 14.237, 0.612], [7.315, 1.668, 10.691], [14.159, 13.418, 8.022], [6.784, 0.698, 0.791], [12.785, 8.757, 1.057], [4.567, 12.07, 10.436], [3.922, 8.41, 12.24], [7.115, 8.141, 1.75], [13.83, 6.851, 5.424], [11.249, 8.907, 7.93], [6.397, 1.17, 4.434], [2.411, 4.958, 14.321], [11.414, 2.352, 0.599], [7.123, 9.928, 10.149], [14.072, 3.384, 2.751], [8.705, 5.657, 11.302], [10.033, 8.813, 4.145], [5.971, 3.977, 13.555], [8.418, 6.639, 6.93], [10.732, 13.341, 0.022], [11.629, 11.234, 7.704], [3.202, 13.722, 11.385], [12.081, 12.289, 2.915], [9.584, 14.263, 4.13], [3.844, 2.646, 10.755], [1.357, 4.781, 3.503], [10.429, 2.921, 8.465], [4.086, 13.417, 4.004], [11.648, 11.463, 11.225], [12.227, 2.379, 12.916], [5.09, 0.205, 13.727], [4.895, 0.027, 7.915], [13.45, 10.851, 4.166], [3.536, 7.697, 2.078], [9.427, 9.612, 13.611], [13.124, 8.961, 13.251], [2.566, 6.668, 11.374], [2.023, 5.285, 7.845], [2.867, 2.366, 5.432], [5.842, 3.513, 7.489], [0.347, 8.773, 8.526], [6.442, 9.865, 5.367], [12.173, 4.703, 3.094], [13.653, 4.19, 12.654], [10.357, 12.248, 9.352], [13.525, 3.23, 6.153], [2.666, 11.556, 3.535]]}}, "structure_relaxed_by_dft": {"cubic_cell_side_angstrom": 14.436, "positions_angstrom": {"As": [[12.811, 12.106, 0.642], [12.003, 4.996, 5.465], [7.529, 13.807, 5.526], [1.042, 9.249, 13.094], [10.677, 0.888, 7.094], [9.481, 3.406, 14.348]], "Ge": [[5.95, 8.079, 10.727], [3.127, 7.029, 8.931], [14.387, 6.615, 7.539], [2.442, 0.776, 3.789], [4.964, 1.783, 6.176], [1.437, 12.354, 12.408], [5.57, 2.017, 12.251], [5.468, 1.964, 9.184], [2.826, 3.888, 1.87], [0.732, 12.306, 4.834], [7.503, 9.943, 0.432], [6.376, 2.887, 1.227], [9.944, 11.66, 12.847], [12.692, 3.523, 8.381], [7.835, 9.398, 3.422], [9.427, 8.683, 6.355], [6.454, 11.508, 11.718]], "Se": [[1.401, 12.233, 7.144], [8.191, 13.086, 12.071], [2.572, 9.11, 7.992], [3.958, 8.188, 4.386], [10.249, 1.731, 4.87], [1.746, 11.17, 14.427], [4.795, 6.24, 5.382], [8.031, 11.435, 2.199], [8.38, 0.197, 7.609], [0.823, 10.543, 11.039], [8.511, 3.48, 2.111], [0.193, 0.075, 4.164], [5.482, 7.034, 8.652], [1.338, 3.508, 12.87], [14.228, 2.297, 9.777], [1.341, 8.597, 1.963], [10.705, 6.251, 12.232], [0.81, 1.1, 8.08], [12.693, 5.822, 9.035], [10.096, 5.755, 0.009], [14.036, 6.9, 1.759], [2.356, 1.595, 1.531], [5.033, 4.129, 2.75], [8.244, 10.749, 6.539], [7.05, 6.63, 12.222], [5.532, 10.656, 13.731], [7.137, 6.03, 4.976], [14.333, 14.162, 12.74], [14.194, 14.115, 0.645], [7.303, 1.665, 10.636], [14.093, 13.407, 8.126], [6.611, 0.554, 0.886], [12.626, 8.598, 1.061], [4.623, 12.093, 10.319], [4.002, 8.383, 12.111], [7.01, 7.983, 1.69], [13.607, 6.794, 5.318], [11.222, 8.878, 7.907], [6.42, 1.246, 4.42], [2.501, 5.003, 14.206], [11.434, 2.202, 0.621], [7.24, 9.969, 10.095], [14.016, 3.393, 2.695], [8.771, 5.574, 11.045], [9.979, 8.544, 4.051], [6.049, 3.899, 13.576], [8.348, 6.607, 6.915], [10.718, 13.166, 0.072], [11.518, 11.219, 7.662], [3.152, 13.632, 11.324], [11.991, 12.139, 2.936], [9.54, 14.055, 4.2], [3.843, 2.671, 10.752], [1.326, 4.881, 3.459], [10.395, 2.881, 8.452], [4.032, 13.427, 4.028], [11.608, 11.368, 11.173], [12.24, 2.38, 12.863], [4.986, 0.161, 13.648], [4.845, 0.09, 7.836], [13.365, 10.827, 4.309], [3.527, 7.837, 2.043], [9.311, 9.455, 13.426], [13.054, 9.007, 13.195], [2.649, 6.645, 11.202], [1.973, 5.351, 7.692], [2.86, 2.481, 5.389], [5.775, 3.587, 7.494], [0.233, 8.883, 8.19], [6.438, 9.791, 5.329], [12.037, 4.584, 3.081], [13.527, 4.313, 12.695], [10.26, 12.2, 9.371], [13.495, 3.208, 6.168], [2.605, 11.582, 3.57]]}}, "run_times": ["melt and quench on a learned NEP in LAMMPS, and an anneal on PET-MAD-S 1.6, 6 runs (97 to 102 atoms): 922 to 1,156 s each on 4 vCPUs (AMD EPYC).", "r²SCAN+rVV10 relaxation in VASP, 6 runs (97 to 102 atoms): 241 to 1,793 s each on 16 vCPUs (AMD EPYC, Intel Xeon).", "r²SCAN response to a field in VASP, 4 runs (97 to 102 atoms): 1,547 to 3,221 s each on 16 vCPUs (AMD EPYC).", "r²SCAN+rVV10 force constants in VASP, 4 runs (97 to 102 atoms): 674 to 777 s each on 16 vCPUs (AMD EPYC).", "r²SCAN+rVV10 elastic constants in VASP, 6 runs (97 to 102 atoms): 1,006 to 2,025 s each on 16 vCPUs (AMD EPYC).", "HSE06 levels in VASP, 4 runs (97 to 102 atoms): 200 to 320 s each on 16 vCPUs (AMD EPYC).", "r²SCAN optical spectrum in VASP, 4 runs (97 to 102 atoms): 684 to 1,839 s each on 16 vCPUs (AMD EPYC)."]}